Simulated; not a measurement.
{"formula": "C10H12N4O5", "space_group": "P-1", "property": "relaxed structure and formation energy", "method": {"name": "r²SCAN+rVV10", "program": "dft", "known_error": "On molecular and organic crystals with hydrogen in our tests, none with a Hubbard U, it put 14 formation energies 0.1 eV per atom below their measured enthalpies, and made volumes 5% too small, on average. Its competing phases and elements may have used any of our builds. Put on one zero, their energies agreed within 0.13 meV per atom in nine of ten, but about one magnetic run in fifty ended in another state."}, "notes": ["The hull is built from a list of measured and predicted phases of these elements, in the same method. Most of those were relaxed by a learned potential and then loosely by DFT, which in a few left the potential's cell as it was.", "The formation energy leaves out zero-point energy, which matters with so much hydrogen, and in our tests those of compounds rich in N–H bonds lay 0.06 to 0.19 eV per atom below their measured enthalpies.", "The cohesive energy is relative to free atoms, and not to free molecules.", "An organic compound can lie far above the hull and still keep, since its bonds change only over high barriers.", "The groups are judged by their atoms' distances, and leave out bonds to metals.", "A label such as C1 counts that element's sites, in the structure's order.", "The formation energy is relative to graphite, H₂ molecules, O₂ molecules and N₂ molecules.", "Our list of phases has no other structure of this formula, so none was compared.", "In a crystal of molecules, the gap in r²SCAN+rVV10 was typically 35 to 45% narrower than by G₀W₀ in our tests."], "values": {"formation_energy_eV_per_atom": -0.431, "energy_above_hull_meV_per_atom": 159, "cohesive_energy_eV_per_atom": 4.9, "band_gap_eV": 4.62, "gap_is_direct": false, "least_direct_gap_eV": 4.64, "density_g_per_cm3": 1.69, "volume_Å3_per_atom": 8.52, "magnetic_order": "none", "covalent_groups_of_non_metals_per_formula_unit": {"C10H10N4O4": 1, "H2O": 1}, "dimensions_of_bonding": 0, "is_polar": false, "nearest_neighbours_Å": {"H–O": 0.97, "H–N": 1.04, "C–H": 1.07, "C–O": 1.25, "C–N": 1.33}, "neighbours": {"C1, C2, C3 and C7": "1 H at 1.07 to 1.08 Å, 1 C at 1.36 Å and 1 N at 1.37 Å (C–C–N 107°)", "C4 and C6": "2 N at 1.33 to 1.34 Å (108° apart) and 1 C at 1.49 Å", "C5 and C9": "2 O at 1.25 to 1.26 Å (125 to 126° apart) and 1 C at 1.54 Å", "C8 and C10": "1 H at 1.09 Å and 3 C at 1.49 to 1.55 Å", "H1, H2, H4, H9, H10 and H11": "1 C at 1.07 to 1.09 Å", "H3, H5 and H6": "1 N at 1.04 to 1.07 Å, facing 1 O at 1.61 to 1.68 Å (N–H···O 154 to 167°)", "H7 and H8": "1 O at 0.97 to 0.98 Å, facing 1 O at 1.79 to 1.81 Å (O–H···O 165 to 177°)", "H12": "1 N at 1.04 Å, facing 1 O at 1.76 Å (N–H···O 150°)", "O1, O2, O4 and O5": "1 C at 1.25 to 1.26 Å", "O3": "2 H at 0.97 and 0.98 Å (105° apart)", "N1, N2, N3 and N4": "1 H at 1.04 to 1.07 Å and 2 C at 1.33 to 1.37 Å (C–N–C 109°)"}, "lowest_mixture_of_other_formulas": [{"formula": "NH4CH2O2N", "space_group": "Ibam", "share_of_atoms": 0.488, "formation_energy_eV_per_atom": -0.731, "structure_is_from": "the Materials Project"}, {"formula": "C", "share_of_atoms": 0.254}, {"formula": "NH4HCO3", "space_group": "Pccn", "share_of_atoms": 0.242, "formation_energy_eV_per_atom": -0.965, "structure_is_from": "the Materials Project"}, {"formula": "N2", "space_group": "P4_2/mnm", "share_of_atoms": 0.016, "formation_energy_eV_per_atom": -0.047, "structure_is_from": "the Materials Project"}], "energy_above_that_mixture_meV_per_atom": 159}, "structure": {"cell": {"a": 7.131, "b": 8.728, "c": 9.603, "alpha": 113.54, "beta": 103.16, "gamma": 91.91}, "sites": [["C", "2i", 0.017, 0.2731, 0.424], ["C", "2i", 0.0163, 0.7838, 0.7351], ["C", "2i", 0.2021, 0.471, 0.8697], ["C", "2i", 0.2181, 0.9427, 0.6878], ["C", "2i", 0.246, 0.8697, 0.2054], ["C", "2i", 0.336, 0.2419, 0.7643], ["C", "2i", 0.3557, 0.5157, 0.8253], ["C", "2i", 0.3831, 0.0653, 0.7079], ["C", "2i", 0.4031, 0.1279, 0.2072], ["C", "2i", 0.4282, 0.9447, 0.1806], ["H", "2i", 0.0517, 0.2557, 0.1934], ["H", "2i", 0.1164, 0.3771, 0.5186], ["H", "2i", 0.0852, 0.2354, 0.8562], ["H", "2i", 0.1004, 0.5459, 0.9242], ["H", "2i", 0.135, 0.8171, 0.444], ["H", "2i", 0.2184, 0.9983, 0.9225], ["H", "2i", 0.3568, 0.4275, 0.3565], ["H", "2i", 0.3665, 0.6132, 0.4755], ["H", "2i", 0.4172, 0.6344, 0.8334], ["H", "2i", 0.409, 0.0302, 0.5918], ["H", "2i", 0.4309, 0.8755, 0.0584], ["H", "2i", 0.448, 0.6279, 0.2889], ["O", "2i", 0.0948, 0.8239, 0.0931], ["O", "2i", 0.2616, 0.8636, 0.3355], ["O", "2i", 0.3042, 0.5334, 0.3677], ["O", "2i", 0.3227, 0.1531, 0.0889], ["O", "2i", 0.4615, 0.2405, 0.3452], ["N", "2i", 0.1091, 0.8284, 0.5498], ["N", "2i", 0.1631, 0.9175, 0.8017], ["N", "2i", 0.193, 0.301, 0.8313], ["N", "2i", 0.4363, 0.3717, 0.7604]], "relaxed_in": "r²SCAN+rVV10", "before_relaxation": {"source": "a measured one from the Crystallography Open Database", "space_group": "P-1", "cell": {"a": 7.269, "b": 8.948, "c": 9.732, "alpha": 114.66, "beta": 101.61, "gamma": 92.86}, "sites": [["C", "2i", 0.0059, 0.2615, 0.4108], ["C", "2i", 0.0286, 0.7943, 0.7444], ["C", "2i", 0.2052, 0.4623, 0.8597], ["C", "2i", 0.2294, 0.9467, 0.6954], ["C", "2i", 0.2451, 0.8656, 0.2084], ["C", "2i", 0.3426, 0.2406, 0.766], ["C", "2i", 0.3562, 0.5058, 0.8178], ["C", "2i", 0.3915, 0.0665, 0.7106], ["C", "2i", 0.4029, 0.1218, 0.2131], ["C", "2i", 0.4237, 0.9403, 0.1825], ["H", "2i", 0.0351, 0.2469, 0.202], ["H", "2i", 0.0976, 0.3494, 0.4851], ["H", "2i", 0.1138, 0.24, 0.8443], ["H", "2i", 0.1205, 0.5316, 0.903], ["H", "2i", 0.1259, 0.8254, 0.4699], ["H", "2i", 0.2256, 0.9816, 0.9071], ["H", "2i", 0.3458, 0.4348, 0.3555], ["H", "2i", 0.3689, 0.609, 0.4731], ["H", "2i", 0.3965, 0.6105, 0.8266], ["H", "2i", 0.4137, 0.0336, 0.6066], ["H", "2i", 0.4285, 0.8775, 0.0736], ["H", "2i", 0.4603, 0.6398, 0.2764], ["O", "2i", 0.0962, 0.825, 0.1031], ["O", "2i", 0.2615, 0.8521, 0.3323], ["O", "2i", 0.302, 0.5265, 0.371], ["O", "2i", 0.3339, 0.148, 0.0982], ["O", "2i", 0.4545, 0.2308, 0.3503], ["N", "2i", 0.1196, 0.8353, 0.5606], ["N", "2i", 0.176, 0.9242, 0.809], ["N", "2i", 0.1977, 0.2973, 0.8275], ["N", "2i", 0.4399, 0.3659, 0.7592]]}}, "measured": ["Measured at an unlisted temperature: a = 7.269 Å, b = 8.948 Å, c = 9.732 Å, α = 114.66°, β = 101.61° and γ = 92.86° (Inorganic Chemistry, 2005; COD 4309038). The relaxed volume is 5.2% smaller. In the measured cell, the relaxed fractional coordinates put every atom but H within 0.14 Å of its measured place, and every H within 0.32 Å. A measured place of H is often rough, above all where it was found with X-rays, which hardly see H and put it too near the atom that it is bonded to."], "notes_on_the_results": {"notes": ["DFT reaches this structure both by itself and after a learned potential has taken the relaxation's first steps. No distortion of lower symmetry was looked for, except any that an order of spins or orbitals brings, so the crystal may be unstable against one.", "Its volume ends 5% smaller than in the measured structure from which it began. The calculation leaves out thermal and zero-point expansion.", "The strongest bonds, judged by their lengths, form separate C₁₀H₁₀O₄N₄ and H₂O groups, and the shortest contact between those is H–O at 1.61 Å. That joins two of one kind of part, and not parts of different kinds. Between atoms other than H it is O–N at 2.65 Å.", "No moments survive from a start with parallel spins.", "The band gap is indirect, from the zone-boundary point k = (0.5, 0, −0.5) to the zone-boundary point k = (0.5, 0.5, −0.5). The least direct gap lies at a point near k = (0.4, 0.51, −0.4). Here k is in the reciprocal axes of the conventional cell."]}, "run_times": {"relaxation_and_ground_state": ["The learned potential PET-MAD, first guess at the structure, which DFT may not use (62 atoms): 64 s on 4 vCPUs (AMD EPYC).", "r²SCAN+rVV10 single point, 2 runs (62 atoms, 24 k-points, spin-polarised): 12 to 30 s each on 16 vCPUs.", "r²SCAN+rVV10 relaxation, 4 runs (62 atoms): from 10 s (12 k-points, 6 steps) to 35 s (24 k-points, 13 steps) on 16 vCPUs, summing to 95 s.", "r²SCAN+rVV10 single point with band energies, 3 runs (62 atoms, 24 k-points): from 15 s (bands at 30 k-points) to 38 s (bands at 86 k-points) on 16 vCPUs (AMD EPYC), summing to 81 s.", "Together these used 62 vCPU-minutes."]}}